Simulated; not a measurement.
{"material": "amorphous SiO₂/largely crystalline HfO₂ with an oxide layer of 50% B and 50% In", "family": "dipole layers between amorphous silica and largely crystalline hafnia", "design": {"dopant": "B", "codopant": "In", "share": 50}, "added_cations_1e14_per_cm2": {"B": 3.63, "In": 3.63}, "method": "Learned potentials made this structure. NEP89 quenched the two films, and PET-MAD relaxed them, and then, with every mass set to 25 u, melted the middle of the stack at 5000 K, held it at 3200 K for 4.5 ps, cooled it to 1400 K in 9 ps and then to 100 K, and relaxed it. r²SCAN at 500 eV (PAW, Γ point, dipole correction) then relaxed it for up to 12 steps, towards 0.12 eV/Å. Atoms tagged 0 stayed where the potentials put them, and those tagged 2 moved as one body. The undoped stacks' and crystalline oxides' values were calculated beforehand in the DFT code, with the same PAW files. A threshold shift is the vacuum step of a blank, which is the same stack with a layer of HfO₂, less this stack's.", "check_against_measurements": "This method missed its check: for six elements, differences between mean shifts were 0.32 V off, where 0.25 was allowed and predicting no change gives 0.44. That supports a large change's direction, and not its size. The other quantities are unchecked. No measured shift was compared for B. No measured shift was compared for In.", "limits": "There is no silicon channel, gate metal or fixed charge, and the layer was put at the interface by hand. The potentials have no explicit long-range electrostatics. PET-MAD's energies favour large dipoles more than r²SCAN's do, so it probably exaggerates differences between layers. The slab's free faces can set its gap. The melt's height is fixed by an assumed volume for each oxide, which the added thickness mostly repeats.", "note": "This is one small glass. Its step scatters from glass to glass by 0.6 to 1.2 V, depending on the layer, so only the mean of many is a prediction. A state's shares are as the DFT code divides it among the atoms, and another division would give other shares.", "zero_of_the_shifts": "The blank only adds HfO₂ to HfO₂, which should shift nothing, yet its vacuum step lies 0.26 ± 0.05 V from that of the stack with no layer, for an unknown cause. So the zero of these shifts is unsure by about that much, and those from the blank were mostly more negative than the measured ones. This layer's mean shift is negative from the blank and positive from the stack with no layer, so the calculation doesn't show which way it moves a threshold.", "threshold_shift_of_all_cells_V": {"mean": -0.071, "standard_error": 0.074, "cells": 126, "mean_from_the_stack_with_no_layer": 0.189}, "r2SCAN": {"vacuum_step_hafnia_less_silica_eV": -1.43, "slab_gap_eV": 3.243, "highest_filled_state_shares": {"O": 0.95, "Si": 0.0, "Hf": 0.05, "B": 0.0, "In": 0.0}, "lowest_empty_state_shares": {"O": 0.54, "Si": 0.02, "Hf": 0.07, "B": 0.02, "In": 0.36}, "threshold_shift_V": 0.091, "largest_force_left_eV_per_angstrom": 0.116, "dopants": {"B": {"effective_coordination_number": 2.95, "oxygen_bond_angstrom": 1.371, "share_of_its_oxygens_on_Si": 0.55, "share_of_its_oxygens_on_Hf": 0.36}, "In": {"effective_coordination_number": 4.14, "oxygen_bond_angstrom": 2.079, "share_of_its_oxygens_on_Si": 0.71, "share_of_its_oxygens_on_Hf": 0.29}}, "Si_O_Si_bridges": 38, "oxygens_on_one_Si": 20, "O_O_bonds": 0}, "structure_from_the_learned_potentials": {"cell_angstrom": [10.5, 10.5, 29.0], "elements": "O Si O O O O Si O O O Si O O O Si O O Si O Si O Si O O O Si O Si Si O Si Si O O O O Si O O O O O Si O O O O O Si Si Si Si O O O O O O O O Si O O Si Si Si O O Si O Si O Hf O O O Hf Hf Hf O O O Hf Hf O O O Hf Hf O O Hf O O O O Hf O O Hf Hf Hf O O O O O O Hf O Hf O O O O O Hf O Hf Hf O Hf O Hf O O O O O O Hf O Hf O O O O O Hf Hf O O O O B O O O O O In O B O O In B O In O O O In B", "tags": "10101111011001011011101010001011110111000010000100101010010000010110110022222221112212211212111112211222112221112121212121212121221122121211121111111111111111111111", "positions_angstrom": [[7.448, 3.961, 12.526], [9.276, 6.598, 8.934], [1.715, 10.039, 10.76], [2.996, 5.014, 5.217], [9.593, 3.869, 10.914], [5.784, 9.415, 12.734], [9.139, 7.158, 11.858], [9.37, 9.476, 20.224], [1.563, 6.036, 6.948], [8.745, 6.464, 10.437], [0.386, 0.282, 15.323], [9.256, 2.443, 7.502], [2.486, 1.594, 8.942], [6.926, 9.658, 10.425], [8.118, 1.306, 7.391], [9.258, 0.451, 10.449], [3.559, 7.248, 10.391], [5.619, 5.34, 8.488], [3.907, 0.888, 11.184], [2.878, 0.37, 9.998], [9.779, 3.286, 13.43], [3.418, 9.474, 7.471], [5.137, 2.73, 12.664], [8.483, 7.932, 8.416], [7.087, 1.833, 14.15], [4.455, 5.193, 5.92], [5.246, 6.572, 5.558], [1.819, 4.564, 6.285], [6.752, 2.505, 12.704], [4.248, 5.209, 7.578], [4.05, 1.549, 12.642], [0.645, 4.006, 10.376], [10.399, 8.168, 11.69], [9.328, 5.842, 12.784], [0.328, 7.123, 8.881], [5.973, 7.234, 11.311], [9.039, 4.27, 12.384], [1.227, 5.43, 10.676], [0.644, 3.569, 8.789], [4.739, 2.2, 7.634], [10.146, 8.079, 6.507], [4.772, 8.794, 6.896], [6.656, 8.629, 11.635], [6.522, 4.073, 7.969], [7.016, 1.912, 6.357], [3.622, 9.763, 9.074], [6.17, 6.789, 8.016], [7.115, 1.557, 11.464], [5.922, 2.996, 6.878], [5.887, 7.631, 6.643], [7.678, 0.621, 10.267], [8.675, 8.676, 6.99], [0.266, 0.447, 13.74], [8.685, 10.321, 7.039], [1.508, 2.955, 11.34], [0.257, 4.085, 6.182], [2.465, 3.141, 6.806], [8.031, 8.21, 12.398], [2.119, 8.528, 7.324], [7.323, 1.287, 8.806], [10.026, 3.853, 7.635], [3.101, 0.407, 6.738], [5.366, 3.873, 5.618], [4.659, 6.321, 11.071], [0.922, 7.451, 7.387], [2.522, 5.55, 16.525], [4.132, 5.606, 12.47], [9.201, 5.213, 8.036], [2.837, 5.723, 13.459], [5.249, 5.192, 10.044], [3.167, 1.871, 7.486], [7.318, 8.254, 6.153], [9.652, 2.472, 22.253], [8.297, 9.476, 23.714], [3.046, 5.972, 23.723], [8.296, 5.971, 23.715], [9.664, 5.97, 22.246], [6.995, 4.219, 23.352], [9.664, 9.473, 22.245], [6.981, 6.312, 19.429], [6.586, 0.658, 17.843], [4.298, 9.757, 20.108], [1.75, 7.721, 23.353], [7.001, 7.722, 23.344], [2.09, 7.145, 16.888], [8.238, 0.736, 21.763], [5.847, 2.474, 23.781], [8.08, 0.454, 19.578], [1.221, 7.676, 18.717], [2.988, 4.214, 21.772], [0.237, 1.811, 16.065], [1.742, 0.724, 23.36], [9.319, 5.811, 20.172], [9.886, 7.658, 18.28], [6.254, 4.207, 18.351], [3.559, 4.96, 17.66], [5.364, 6.092, 18.345], [0.594, 2.472, 23.783], [5.517, 4.219, 21.968], [6.202, 0.735, 15.598], [5.499, 2.316, 18.525], [4.412, 5.972, 22.251], [0.268, 4.219, 21.97], [5.856, 5.977, 23.773], [7.48, 9.759, 15.559], [8.67, 5.241, 15.453], [3.0, 7.724, 21.769], [5.516, 0.726, 21.969], [4.4, 2.473, 22.26], [3.953, 8.64, 14.057], [10.36, 2.403, 18.177], [1.569, 5.893, 19.506], [5.857, 9.47, 23.774], [1.828, 10.078, 15.775], [5.527, 7.723, 21.957], [1.698, 2.509, 19.112], [6.995, 0.725, 23.352], [4.142, 2.636, 20.061], [4.411, 9.474, 22.253], [5.236, 9.608, 18.367], [3.038, 2.475, 23.741], [8.476, 7.665, 19.682], [8.239, 4.213, 21.764], [8.061, 4.23, 19.669], [0.605, 5.975, 23.777], [4.512, 7.832, 17.69], [3.046, 9.475, 23.725], [1.766, 9.568, 19.062], [0.268, 0.726, 21.969], [2.987, 0.736, 21.774], [2.774, 4.38, 19.695], [4.761, 9.932, 16.276], [1.743, 4.219, 23.359], [8.288, 2.474, 23.732], [7.015, 9.139, 19.247], [0.279, 7.722, 21.96], [9.824, 9.643, 15.826], [8.252, 7.724, 21.759], [2.749, 0.672, 19.679], [3.224, 8.749, 15.872], [4.021, 0.874, 18.184], [0.604, 9.469, 23.776], [7.006, 2.269, 19.821], [4.323, 5.693, 20.026], [8.021, 6.434, 15.88], [2.654, 2.128, 13.197], [4.526, 0.47, 13.841], [8.587, 7.639, 15.654], [9.527, 2.699, 20.065], [1.903, 4.327, 13.364], [0.017, 10.326, 11.86], [6.804, 6.178, 16.53], [4.722, 9.594, 13.515], [8.88, 3.74, 17.779], [5.794, 2.595, 16.4], [1.703, 7.387, 11.076], [8.616, 9.029, 15.686], [3.268, 5.73, 15.083], [0.085, 3.904, 15.079], [9.427, 0.749, 18.218], [1.954, 6.992, 13.157], [1.231, 4.582, 16.557], [7.24, 4.033, 16.348], [1.99, 3.158, 12.589]]}, "structure_after_r2SCAN": {"cell_angstrom": [10.5, 10.5, 29.0], "elements": "O Si O O O O Si O O O Si O O O Si O O Si O Si O Si O O O Si O Si Si O Si Si O O O O Si O O O O O Si O O O O O Si Si Si Si O O O O O O O O Si O O Si Si Si O O Si O Si O Hf O O O Hf Hf Hf O O O Hf Hf O O O Hf Hf O O Hf O O O O Hf O O Hf Hf Hf O O O O O O Hf O Hf O O O O O Hf O Hf Hf O Hf O Hf O O O O O O Hf O Hf O O O O O Hf Hf O O O O B O O O O O In O B O O In B O In O O O In B", "tags": "10101111011001011011101010001011110111000010000100101010010000010110110022222221112212211212111112211222112221112121212121212121221122121211121111111111111111111111", "positions_angstrom": [[7.359, 4.061, 12.336], [9.276, 6.598, 8.934], [1.63, 9.952, 10.623], [2.996, 5.014, 5.217], [9.534, 3.833, 10.818], [5.916, 9.588, 12.833], [9.081, 7.13, 11.821], [9.275, 9.525, 19.938], [1.563, 6.036, 6.948], [8.668, 6.444, 10.402], [0.463, 0.297, 15.171], [9.256, 2.443, 7.502], [2.486, 1.594, 8.942], [6.916, 9.654, 10.446], [8.118, 1.306, 7.391], [9.247, 0.429, 10.37], [3.416, 7.129, 10.153], [5.619, 5.34, 8.488], [3.749, 0.857, 11.216], [2.818, 0.343, 9.966], [9.626, 3.25, 13.338], [3.418, 9.474, 7.471], [5.088, 2.8, 12.447], [8.483, 7.932, 8.416], [7.026, 2.035, 14.053], [4.455, 5.193, 5.92], [5.246, 6.572, 5.558], [1.819, 4.564, 6.285], [6.695, 2.6, 12.566], [4.248, 5.209, 7.578], [3.979, 1.656, 12.586], [0.599, 4.026, 10.358], [10.285, 8.186, 11.611], [9.347, 5.806, 12.71], [0.328, 7.123, 8.881], [5.675, 7.415, 11.39], [8.967, 4.266, 12.268], [1.094, 5.47, 10.7], [0.644, 3.569, 8.789], [4.739, 2.2, 7.634], [10.146, 8.079, 6.507], [4.772, 8.794, 6.896], [6.596, 8.669, 11.684], [6.522, 4.073, 7.969], [7.016, 1.912, 6.357], [3.622, 9.763, 9.074], [6.17, 6.789, 8.016], [7.128, 1.567, 11.428], [5.922, 2.996, 6.878], [5.887, 7.631, 6.643], [7.667, 0.609, 10.248], [8.675, 8.676, 6.99], [0.439, 0.504, 13.587], [8.685, 10.321, 7.039], [1.47, 2.995, 11.331], [0.257, 4.085, 6.182], [2.465, 3.141, 6.806], [7.922, 8.082, 12.409], [2.119, 8.528, 7.324], [7.323, 1.287, 8.806], [10.026, 3.853, 7.635], [3.101, 0.407, 6.738], [5.366, 3.873, 5.618], [4.529, 6.357, 10.983], [0.922, 7.451, 7.387], [2.403, 5.628, 16.362], [3.949, 5.613, 12.342], [9.201, 5.213, 8.036], [2.676, 5.826, 13.327], [5.293, 5.25, 10.055], [3.167, 1.871, 7.486], [7.318, 8.254, 6.153], [9.555, 2.525, 21.964], [8.2, 9.528, 23.425], [2.949, 6.024, 23.434], [8.2, 6.024, 23.426], [9.568, 6.023, 21.957], [6.898, 4.272, 23.064], [9.568, 9.526, 21.956], [6.886, 6.354, 19.163], [6.503, 0.707, 17.594], [4.221, 9.811, 19.833], [1.653, 7.774, 23.064], [6.905, 7.775, 23.056], [1.98, 7.204, 16.724], [8.141, 0.788, 21.474], [5.75, 2.527, 23.492], [7.997, 0.508, 19.294], [1.115, 7.754, 18.526], [2.892, 4.267, 21.483], [0.279, 1.81, 15.897], [1.645, 0.776, 23.072], [9.228, 5.859, 19.881], [9.801, 7.707, 18.018], [6.184, 4.253, 18.077], [3.469, 4.979, 17.424], [5.265, 6.11, 18.102], [0.498, 2.525, 23.494], [5.42, 4.272, 21.68], [6.165, 0.774, 15.408], [5.409, 2.366, 18.263], [4.316, 6.025, 21.962], [0.172, 4.272, 21.681], [5.76, 6.03, 23.484], [7.559, 9.914, 15.364], [8.583, 5.316, 15.233], [2.904, 7.777, 21.48], [5.419, 0.779, 21.68], [4.303, 2.526, 21.971], [3.861, 8.762, 13.746], [10.284, 2.441, 17.896], [1.493, 5.948, 19.273], [5.761, 9.523, 23.486], [1.879, 10.067, 15.653], [5.43, 7.776, 21.668], [1.61, 2.559, 18.851], [6.898, 0.778, 23.063], [4.049, 2.674, 19.782], [4.315, 9.526, 21.964], [5.154, 9.632, 18.103], [2.941, 2.528, 23.452], [8.372, 7.714, 19.399], [8.142, 4.266, 21.475], [7.983, 4.275, 19.378], [0.508, 6.028, 23.488], [4.41, 7.849, 17.443], [2.949, 9.528, 23.436], [1.668, 9.649, 18.843], [0.172, 0.779, 21.681], [2.89, 0.788, 21.485], [2.662, 4.415, 19.428], [4.778, 9.862, 16.004], [1.647, 4.272, 23.07], [8.192, 2.527, 23.443], [6.935, 9.176, 18.952], [0.182, 7.775, 21.671], [9.891, 9.628, 15.575], [8.155, 7.777, 21.47], [2.676, 0.741, 19.389], [3.22, 8.684, 15.61], [3.951, 0.898, 17.884], [0.507, 9.522, 23.487], [6.922, 2.326, 19.55], [4.235, 5.728, 19.768], [7.926, 6.506, 15.644], [2.67, 2.33, 13.223], [4.489, 0.598, 13.763], [8.504, 7.713, 15.459], [9.443, 2.75, 19.783], [1.713, 4.445, 13.315], [-0.024, 10.315, 11.793], [6.692, 6.229, 16.246], [4.714, 9.729, 13.405], [8.789, 3.751, 17.465], [5.659, 2.643, 16.171], [1.613, 7.47, 10.931], [8.637, 9.1, 15.477], [3.162, 5.899, 14.931], [-0.061, 4.029, 14.922], [9.331, 0.795, 17.934], [1.843, 7.126, 13.031], [1.12, 4.659, 16.386], [7.127, 4.067, 16.042], [1.922, 3.263, 12.575]]}, "run_times": ["melt and quench of 2 cells with the learned potential PET-MAD, 64 runs (164 atoms): 2,041 to 6,182 s each on 4 vCPUs (AMD EPYC, Intel Xeon).", "r²SCAN relaxation, 128 runs (164 atoms): 115 to 1,090 s each on 16 vCPUs (AMD EPYC, Intel Xeon).", "HSE06 single point, 4 runs (164 atoms): 442 to 849 s each on 16 vCPUs (AMD EPYC, Intel Xeon)."]}